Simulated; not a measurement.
{"formula": "SrF3", "space_group": "Cmcm", "property": "magnetic ground state among collinear orders", "method": {"name": "r²SCAN", "program": "dft", "known_error": "On insulators without a U in our tests, it told rightly whether a magnet has a net moment or is an antiferromagnet in 124 of 135, missed measured ordered moments by 0.4 μB on average, and gave an order to 9 of 22 that really have none. Its competing phases and elements may have used any of our builds. Put on one zero, their energies agreed within 0.13 meV per atom in nine of ten, but about one magnetic run in fifty ended in another state."}, "notes": ["The moments are spins alone, and a site's is that within a sphere whose radius is about 0.4 of its atom's shortest bond.", "A label such as F1 counts that element's sites, in the structure's order.", "Where the moments lie on non-metals, the gap in r²SCAN can be far narrower than a hybrid functional's."], "caution": "Some of these results are doubtful; see the notes after them.", "values": {"magnetic_order": "ferromagnetic", "kind_of_order_is_decided_in_this_method": false, "net_moment_μB_per_formula_unit": 1.0, "magnetisation_T": 0.2, "site_moments_μB": {"F1": 0.09, "F2": 0.46}, "list_of_orders": [{"order": "parallel spins", "energy_meV_per_magnetic_atom": 0}, {"order": "spins opposed in none of the F2–F2 pairs at 2.80 Å and 1/4 at 2.98 Å", "energy_meV_per_magnetic_atom": 0.2}, {"order": "spins opposed in none of the F2–F2 pairs at 2.80 Å and half at 2.98 Å", "energy_meV_per_magnetic_atom": 0.3}, {"order": "spins opposed in half of the F2–F2 pairs at 2.80 Å and none at 2.98 Å", "energy_meV_per_magnetic_atom": 0.8}]}, "structure": {"cell": {"a": 4.284, "b": 6.989, "c": 7.662}, "sites": [["Sr", "4c", 0, 0.2305, 0.25], ["F", "4c", 0, 0.5733, 0.25], ["F", "8f", 0, 0.122, 0.5675]], "relaxed_in": "r²SCAN", "starting_structure": "a guess, made by putting other elements into another crystal's structure, and relaxing or resizing it with learned potentials"}, "ground_state": {"method": "r²SCAN", "program": "dft", "energy_above_hull_meV_per_atom": 58}, "notes_on_the_results": {"notes": ["By their coarse meshes of k-points, the list's energies can be several meV off.", "The crystal's relaxation began in space group Pnma with 16 atoms in the primitive cell, and ended within 0.03 Å of the higher symmetry of space group Cmcm.", "Another structure of this formula, one from the Materials Project in space group P2_1/m, lies 10 meV per atom below the crystal.", "The magnetic order is undecided, since the lowest states are too close to rank with confidence. One of them has opposed spins and no net moment, and the values are for another.", "This is the lowest state found from 59 collinear starts. The list's distances and energies, per magnetic atom, are from rougher runs with fewer k-points, on one structure close to the final one. In the rougher runs, an opposed order at +1.8 meV per magnetic atom has a gap in r²SCAN that is 0.22 eV wider than parallel spins'. The list leaves out further states. The atoms that count as magnetic here are 2/3 of the F."]}}